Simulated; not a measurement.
{"material": "amorphous SiO₂/largely crystalline HfO₂ with an oxide layer of 50% Ga and 50% Po", "family": "dipole layers between amorphous silica and largely crystalline hafnia", "design": {"dopant": "Ga", "codopant": "Po", "share": 50}, "added_cations_1e14_per_cm2": {"Ga": 3.63, "Po": 3.63}, "method": "Learned potentials made this structure. NEP89 quenched the two films, and PET-MAD relaxed them, and then, with every mass set to 25 u, melted the middle of the stack at 5000 K, held it at 3200 K for 4.5 ps, cooled it to 1400 K in 9 ps and then to 100 K, and relaxed it. r²SCAN at 500 eV (PAW, Γ point, dipole correction) then relaxed it for up to 12 steps, towards 0.12 eV/Å. Atoms tagged 0 stayed where the potentials put them, and those tagged 2 moved as one body. The undoped stacks' and crystalline oxides' values were calculated beforehand in the DFT code, with the same PAW files. A threshold shift is the vacuum step of a blank, which is the same stack with a layer of HfO₂, less this stack's.", "check_against_measurements": "This method missed its check: for six elements, differences between mean shifts were 0.32 V off, where 0.25 was allowed and predicting no change gives 0.44. That supports a large change's direction, and not its size. The other quantities are unchecked. No measured shift was compared for Ga. No measured shift was compared for Po.", "limits": "There is no silicon channel, gate metal or fixed charge, and the layer was put at the interface by hand. The potentials have no explicit long-range electrostatics. PET-MAD's energies favour large dipoles more than r²SCAN's do, so it probably exaggerates differences between layers. The slab's free faces can set its gap. The melt's height is fixed by an assumed volume for each oxide, which the added thickness mostly repeats.", "note": "This is one small glass. Its step scatters from glass to glass by 0.6 to 1.2 V, depending on the layer, so only the mean of many is a prediction. A state's shares are as the DFT code divides it among the atoms, and another division would give other shares.", "zero_of_the_shifts": "The blank only adds HfO₂ to HfO₂, which should shift nothing, yet its vacuum step lies 0.26 ± 0.05 V from that of the stack with no layer, for an unknown cause. So the zero of these shifts is unsure by about that much, and those from the blank were mostly more negative than the measured ones.", "threshold_shift_of_all_cells_V": {"mean": -0.516, "standard_error": 0.066, "cells": 127, "mean_from_the_stack_with_no_layer": -0.252}, "r2SCAN": {"vacuum_step_hafnia_less_silica_eV": -1.076, "slab_gap_eV": 3.672, "highest_filled_state_shares": {"O": 0.95, "Si": 0.0, "Hf": 0.05, "Po": 0.0, "Ga": 0.0}, "lowest_empty_state_shares": {"O": 0.48, "Si": 0.01, "Hf": 0.08, "Po": 0.42, "Ga": 0.01}, "threshold_shift_V": -0.619, "largest_force_left_eV_per_angstrom": 0.079, "dopants": {"Ga": {"effective_coordination_number": 4.66, "oxygen_bond_angstrom": 1.903, "share_of_its_oxygens_on_Si": 0.17, "share_of_its_oxygens_on_Hf": 0.78}, "Po": {"effective_coordination_number": 3.88, "oxygen_bond_angstrom": 2.083, "share_of_its_oxygens_on_Si": 0.19, "share_of_its_oxygens_on_Hf": 0.88}}, "Si_O_Si_bridges": 45, "oxygens_on_one_Si": 6, "O_O_bonds": 0}, "structure_from_the_learned_potentials": {"cell_angstrom": [10.5, 10.5, 29.0], "elements": "O O O O O Si Si O O O O O O O Si O O Si O O O Si Si Si Si O O Si O O O Si O Si O O O O O O O Si O O O Si O Si O O Si Si O O Si O Si O O Si Si O O O Si O Si O O Si O Si O O O O Hf Hf O Hf Hf O O O O O O O O Hf O O Hf Hf O Hf O Hf Hf O O O Hf O Hf Hf O Hf O Hf O O O O Hf O Hf Hf O Hf O Hf O Hf O O O O O O O O O O O O O O O Hf Hf Hf O O O Po O Po O O O O O Ga Ga O Ga Ga Po O Po O O O O O", "tags": "0001000011000001111000010111010011111001001001101011111011010011100111102112122122111112222121222111112112221121221212221112111222121122212121121111111111111111111111", "positions_angstrom": [[8.595, 2.858, 5.163], [7.49, 2.323, 7.473], [4.572, 2.184, 7.757], [4.287, 4.072, 12.265], [8.938, 7.068, 8.414], [7.246, 3.088, 6.064], [4.482, 1.883, 6.168], [7.182, 4.684, 6.346], [7.796, 2.948, 11.78], [4.987, 0.337, 9.347], [0.291, 10.341, 7.827], [3.583, 8.041, 5.711], [9.866, 8.601, 6.121], [5.073, 6.066, 6.275], [10.054, 2.414, 5.765], [10.139, 4.487, 17.985], [1.639, 8.043, 10.888], [4.932, 1.98, 9.337], [3.861, 2.236, 10.538], [5.875, 2.416, 5.484], [7.478, 7.368, 6.313], [3.532, 6.531, 6.315], [8.811, 2.454, 8.395], [5.569, 7.88, 11.008], [6.568, 6.095, 6.85], [8.755, 3.671, 9.401], [2.428, 10.312, 10.112], [4.096, 2.442, 12.15], [2.935, 6.519, 7.836], [3.528, 4.94, 9.809], [10.207, 0.818, 5.427], [3.209, 9.513, 6.298], [3.004, 1.746, 13.076], [9.695, 7.432, 13.398], [1.033, 10.207, 12.351], [0.054, 2.256, 14.624], [8.926, 1.123, 9.292], [2.65, 5.409, 5.501], [6.499, 6.269, 8.47], [6.19, 2.986, 9.751], [4.184, 0.282, 5.923], [2.167, 3.931, 6.042], [1.069, 5.762, 9.693], [8.343, 9.506, 7.94], [10.048, 2.59, 7.375], [7.689, 6.623, 9.483], [5.547, 1.842, 12.593], [9.527, 10.202, 8.837], [7.591, 5.385, 10.578], [0.786, 3.398, 5.339], [3.805, 5.321, 11.373], [1.183, 9.6, 10.888], [10.209, 9.57, 10.152], [4.428, 8.463, 10.039], [1.166, 6.546, 11.146], [2.064, 4.099, 7.677], [3.752, 9.76, 9.349], [5.857, 8.788, 12.308], [1.741, 9.798, 5.703], [7.488, 3.756, 10.41], [8.673, 8.107, 7.145], [3.147, 9.31, 7.901], [10.322, 6.571, 12.079], [4.981, 6.439, 11.51], [7.184, 9.27, 13.136], [3.262, 2.797, 5.638], [2.335, 5.307, 8.747], [7.06, 7.854, 10.32], [6.589, 9.073, 14.644], [7.143, 1.806, 12.778], [8.473, 8.336, 12.866], [0.245, 10.005, 6.237], [3.957, 2.826, 23.77], [2.502, 3.054, 19.879], [3.05, 6.769, 16.251], [1.515, 2.826, 23.831], [9.298, 0.905, 19.495], [2.664, 4.575, 23.405], [9.165, 8.075, 21.817], [3.026, 0.284, 16.98], [0.076, 6.324, 22.307], [9.205, 9.83, 23.767], [5.015, 4.572, 18.179], [2.862, 6.688, 19.34], [2.958, 8.998, 18.143], [5.731, 7.66, 18.102], [4.552, 1.337, 17.972], [9.205, 2.829, 23.769], [6.763, 2.827, 23.824], [2.664, 1.075, 23.404], [6.444, 1.078, 22.006], [10.43, 6.272, 20.266], [7.91, 4.577, 23.398], [3.656, 4.788, 19.616], [1.515, 9.823, 23.83], [0.078, 2.827, 22.301], [9.167, 1.083, 21.813], [1.156, 2.92, 18.308], [3.63, 1.272, 19.811], [8.373, 6.543, 18.782], [2.299, 4.614, 17.959], [7.479, 1.486, 19.174], [2.664, 8.074, 23.407], [0.28, 7.434, 17.815], [9.375, 6.089, 16.664], [5.326, 6.327, 22.297], [6.44, 4.578, 22.007], [7.911, 8.076, 23.399], [4.428, 9.648, 16.058], [8.965, 1.962, 15.9], [3.917, 1.078, 21.819], [7.642, 2.3, 14.224], [6.764, 6.328, 23.822], [3.957, 9.83, 23.776], [9.709, 8.015, 19.465], [3.916, 8.081, 21.82], [4.368, 8.102, 19.517], [7.914, 1.078, 23.396], [1.192, 1.076, 22.015], [0.08, 9.825, 22.3], [1.978, 0.934, 18.645], [9.195, 4.719, 19.696], [4.687, 4.423, 15.446], [5.326, 2.827, 22.298], [8.55, 9.543, 18.646], [1.922, 0.157, 15.238], [10.235, 2.804, 20.058], [1.19, 4.578, 22.019], [1.517, 6.324, 23.837], [3.96, 6.327, 23.773], [10.454, 9.801, 20.192], [6.765, 9.828, 23.825], [4.782, 9.964, 20.154], [5.243, 6.263, 20.19], [9.162, 4.583, 21.814], [3.913, 4.581, 21.817], [9.205, 6.326, 23.778], [7.009, 2.819, 16.579], [1.192, 8.071, 22.018], [6.165, 2.753, 18.46], [5.326, 9.828, 22.301], [2.816, 4.673, 16.02], [8.56, 7.9, 16.375], [6.442, 8.078, 22.008], [5.016, 2.787, 20.184], [0.012, 4.402, 14.083], [2.319, 2.459, 16.468], [6.724, 4.326, 15.149], [7.317, 4.285, 19.211], [7.605, 0.26, 12.634], [9.025, 4.114, 15.604], [7.218, 5.627, 16.665], [2.081, 3.901, 14.277], [1.614, 9.423, 13.869], [6.462, 5.934, 18.464], [2.362, 5.807, 11.972], [2.099, 7.355, 17.756], [1.947, 1.969, 14.564], [4.539, 7.963, 15.012], [0.733, 5.435, 15.712], [7.323, 9.328, 16.888], [0.344, 8.184, 14.204], [9.978, 1.698, 17.69], [9.128, 6.252, 14.382], [8.526, 0.1, 15.875], [3.204, 8.487, 13.661]]}, "structure_after_r2SCAN": {"cell_angstrom": [10.5, 10.5, 29.0], "elements": "O O O O O Si Si O O O O O O O Si O O Si O O O Si Si Si Si O O Si O O O Si O Si O O O O O O O Si O O O Si O Si O O Si Si O O Si O Si O O Si Si O O O Si O Si O O Si O Si O O O O Hf Hf O Hf Hf O O O O O O O O Hf O O Hf Hf O Hf O Hf Hf O O O Hf O Hf Hf O Hf O Hf O O O O Hf O Hf Hf O Hf O Hf O Hf O O O O O O O O O O O O O O O Hf Hf Hf O O O Po O Po O O O O O Ga Ga O Ga Ga Po O Po O O O O O", "tags": "0001000011000001111000010111010011111001001001101011111011010011100111102112122122111112222121222111112112221121221212221112111222121122212121121111111111111111111111", "positions_angstrom": [[8.595, 2.858, 5.163], [7.49, 2.323, 7.473], [4.572, 2.184, 7.757], [4.324, 4.126, 12.235], [8.938, 7.068, 8.414], [7.246, 3.088, 6.064], [4.482, 1.883, 6.168], [7.182, 4.684, 6.346], [7.816, 2.988, 11.738], [4.998, 0.36, 9.36], [0.291, 10.341, 7.827], [3.583, 8.041, 5.711], [9.866, 8.601, 6.121], [5.073, 6.066, 6.275], [10.054, 2.414, 5.765], [10.174, 4.672, 17.91], [1.67, 8.106, 10.872], [4.939, 2.002, 9.329], [3.862, 2.285, 10.514], [5.875, 2.416, 5.484], [7.478, 7.368, 6.313], [3.532, 6.531, 6.315], [8.811, 2.454, 8.395], [5.581, 7.933, 10.987], [6.568, 6.095, 6.85], [8.755, 3.696, 9.37], [2.43, 10.369, 10.084], [4.117, 2.501, 12.119], [2.935, 6.519, 7.836], [3.534, 4.958, 9.802], [10.207, 0.818, 5.427], [3.209, 9.513, 6.298], [3.015, 1.829, 13.048], [9.725, 7.539, 13.347], [1.024, 10.303, 12.305], [0.066, 2.395, 14.553], [8.933, 1.128, 9.296], [2.65, 5.409, 5.501], [6.499, 6.269, 8.47], [6.192, 3.022, 9.728], [4.184, 0.282, 5.923], [2.167, 3.931, 6.042], [1.081, 5.795, 9.691], [8.343, 9.506, 7.94], [10.048, 2.59, 7.375], [7.688, 6.646, 9.474], [5.56, 1.89, 12.556], [9.527, 10.202, 8.837], [7.613, 5.417, 10.575], [0.786, 3.398, 5.339], [3.83, 5.374, 11.352], [1.19, 9.656, 10.861], [10.21, 9.569, 10.146], [4.426, 8.496, 10.03], [1.201, 6.611, 11.121], [2.064, 4.099, 7.677], [3.751, 9.791, 9.338], [5.883, 8.853, 12.276], [1.741, 9.798, 5.703], [7.491, 3.792, 10.38], [8.673, 8.107, 7.145], [3.147, 9.31, 7.901], [10.357, 6.637, 12.054], [5.008, 6.488, 11.488], [7.213, 9.35, 13.095], [3.262, 2.797, 5.638], [2.335, 5.307, 8.747], [7.064, 7.89, 10.289], [6.641, 9.15, 14.605], [7.155, 1.881, 12.757], [8.506, 8.43, 12.79], [0.245, 10.005, 6.237], [4.013, 3.017, 23.681], [2.544, 3.238, 19.796], [3.098, 6.929, 16.168], [1.571, 3.016, 23.741], [9.342, 1.082, 19.422], [2.72, 4.765, 23.316], [9.22, 8.265, 21.727], [3.064, 0.459, 16.904], [0.132, 6.515, 22.217], [9.261, 10.02, 23.677], [5.05, 4.748, 18.074], [2.915, 6.853, 19.252], [2.994, 9.16, 18.05], [5.756, 7.839, 17.99], [4.593, 1.528, 17.89], [9.26, 3.02, 23.679], [6.819, 3.017, 23.734], [2.719, 1.265, 23.314], [6.5, 1.268, 21.916], [10.478, 6.457, 20.173], [7.966, 4.767, 23.308], [3.706, 4.959, 19.53], [1.571, 10.014, 23.74], [0.134, 3.017, 22.211], [9.223, 1.274, 21.723], [1.195, 3.105, 18.246], [3.675, 1.455, 19.732], [8.398, 6.734, 18.737], [2.345, 4.783, 17.857], [7.523, 1.653, 19.08], [2.72, 8.264, 23.317], [0.327, 7.602, 17.726], [9.43, 6.246, 16.575], [5.382, 6.518, 22.207], [6.496, 4.768, 21.917], [7.967, 8.266, 23.309], [4.492, 9.851, 15.985], [8.993, 2.125, 15.847], [3.972, 1.268, 21.729], [7.638, 2.437, 14.182], [6.82, 6.518, 23.732], [4.013, 10.02, 23.686], [9.76, 8.2, 19.386], [3.971, 8.271, 21.73], [4.41, 8.288, 19.423], [7.969, 1.268, 23.306], [1.248, 1.266, 21.925], [0.135, 10.015, 22.21], [2.028, 1.107, 18.568], [9.232, 4.911, 19.622], [4.736, 4.578, 15.32], [5.382, 3.017, 22.208], [8.568, 9.718, 18.585], [1.915, 0.294, 15.199], [10.285, 2.993, 19.971], [1.246, 4.768, 21.93], [1.573, 6.515, 23.747], [4.016, 6.518, 23.683], [10.509, 9.984, 20.098], [6.821, 10.018, 23.735], [4.824, 10.147, 20.046], [5.297, 6.448, 20.092], [9.218, 4.773, 21.724], [3.969, 4.771, 21.727], [9.261, 6.516, 23.688], [7.035, 2.983, 16.516], [1.248, 8.262, 21.928], [6.208, 2.929, 18.396], [5.382, 10.018, 22.211], [2.864, 4.827, 15.919], [8.635, 8.072, 16.313], [6.498, 8.268, 21.918], [5.055, 2.978, 20.098], [0.036, 4.532, 14.021], [2.364, 2.624, 16.378], [6.766, 4.473, 15.107], [7.356, 4.466, 19.132], [7.628, 0.343, 12.612], [9.066, 4.257, 15.53], [7.268, 5.799, 16.585], [2.094, 4.039, 14.188], [1.636, 9.552, 13.829], [6.499, 6.115, 18.388], [2.397, 5.882, 11.954], [2.141, 7.504, 17.676], [1.95, 2.111, 14.511], [4.564, 8.151, 14.98], [0.774, 5.576, 15.623], [7.382, 9.462, 16.828], [0.38, 8.287, 14.143], [10.028, 1.876, 17.617], [9.144, 6.367, 14.32], [8.527, 0.274, 15.829], [3.249, 8.668, 13.63]]}, "run_times": ["melt and quench of 2 cells with the learned potential PET-MAD, 64 runs (166 atoms): 2,006 to 6,921 s each on 4 vCPUs (AMD EPYC, Intel Xeon).", "r²SCAN relaxation, 128 runs (166 atoms): 451 to 1,874 s each on 16 vCPUs (AMD EPYC, Intel Xeon).", "HSE06 single point, 4 runs (166 atoms): 658 to 1,834 s each on 16 vCPUs (AMD EPYC, Intel Xeon)."]}